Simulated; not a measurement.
{"series": "On CaF₂(111), one Ca atom takes one H after another", "what_changes": "their number", "about": "These values are gathered from the members' own records, and the series may have further members that aren't given here. A pair of members is compared in the methods that have both. The methods disagree on it if two put it in opposite orders, each by more than any stated margin, and it's otherwise too close to tell if one is within that margin. Signs are counted likewise. A percentage is null where the mean size is within the margin. Agreement between methods doesn't show that they're right.", "quantities": [{"quantity": "the energy to take up the last ligand from its acid, in eV", "methods_and_checks": ["A model of a step in thermal atomic layer etching. Materials and reagents are varied systematically, so this pair needn't be a known or workable etch. Each value is the energy of its equation's right side less the left, so a large positive one is a very unfavourable step. What isn't in square brackets is a gas. Each gas is the one written molecule, though some would condense or form dimers, as those of Al and Ga do strongly. Plane-wave PAW DFT, with no zero-point terms. Learned potentials proposed the structures, r²SCAN+rVV10 converged them, and any other method is a single point on those. RPBE has no dispersion term, so can put a state that dispersion binds, as it does a large adsorbed molecule, far too high. This sort missed our check against the temperatures at which chlorosilanes and TiCl₄ begin to etch fluoride powders, which tests only an order. Over 17 cases, the energy of an atom's whole removal from one flat face in r²SCAN+rVV10 put 28 of 38 like pairs (74%) in the measured order, where the mark was 75% and chance gives 50%. Those cases rest on seven slabs, and no other ligand or sort of surface was tested. With two or more ligands on the atom, one search alone can miss a far lower form. "], "members": [{"member": "1", "note": "[surface] + H₂ → [Ca with 1 H] + HF.", "r²SCAN+rVV10": 2.54, "HSE06-D3(BJ)": 2.32, "rev-vdW-DF2": 2.46, "RPBE": 2.31, "ωB97M-V": 2.42}, {"member": "2", "note": "[Ca with 1 H] + H₂ → [Ca with 2 H] + HF. With 2 H, a form with a ligand on a neighbouring atom may lie lower.", "r²SCAN+rVV10": 2.55, "HSE06-D3(BJ)": 2.33, "rev-vdW-DF2": 2.47, "RPBE": 2.31, "ωB97M-V": 2.43}], "agreement": {"margin": 0.03, "all methods but RPBE": {"on_each_member's_sign": {"agree": 2, "disagree": 0}, "on_each_pair's_order": {"agree": 0, "disagree": 0, "too_close_to_tell": 1}}, "all methods": {"on_each_member's_sign": {"agree": 2, "disagree": 0}, "on_each_pair's_order": {"agree": 0, "disagree": 0, "too_close_to_tell": 1}}, "HSE06-D3(BJ) against r²SCAN+rVV10": {"on_each_member's_sign": {"agree": 2, "disagree": 0}, "on_each_pair's_order": {"agree": 0, "disagree": 0, "too_close_to_tell": 1}, "mean_difference": -0.22, "mean_absolute_difference_as_percent_of_the_mean_size": 8.6, "mean_absolute_difference_in_changes_between_members_as_percent_of_their_mean_size": null}, "rev-vdW-DF2 against r²SCAN+rVV10": {"on_each_member's_sign": {"agree": 2, "disagree": 0}, "on_each_pair's_order": {"agree": 0, "disagree": 0, "too_close_to_tell": 1}, "mean_difference": -0.08, "mean_absolute_difference_as_percent_of_the_mean_size": 3.1, "mean_absolute_difference_in_changes_between_members_as_percent_of_their_mean_size": null}, "ωB97M-V against r²SCAN+rVV10": {"on_each_member's_sign": {"agree": 2, "disagree": 0}, "on_each_pair's_order": {"agree": 0, "disagree": 0, "too_close_to_tell": 1}, "mean_difference": -0.12, "mean_absolute_difference_as_percent_of_the_mean_size": 4.7, "mean_absolute_difference_in_changes_between_members_as_percent_of_their_mean_size": null}, "RPBE against r²SCAN+rVV10": {"on_each_member's_sign": {"agree": 2, "disagree": 0}, "on_each_pair's_order": {"agree": 0, "disagree": 0, "too_close_to_tell": 1}, "mean_difference": -0.235, "mean_absolute_difference_as_percent_of_the_mean_size": 9.2, "mean_absolute_difference_in_changes_between_members_as_percent_of_their_mean_size": null}}}, {"quantity": "the energy for the atom to leave with its ligands, in eV", "methods_and_checks": ["A model of a step in thermal atomic layer etching. Materials and reagents are varied systematically, so this pair needn't be a known or workable etch. Each value is the energy of its equation's right side less the left, so a large positive one is a very unfavourable step. What isn't in square brackets is a gas. Each gas is the one written molecule, though some would condense or form dimers, as those of Al and Ga do strongly. Plane-wave PAW DFT, with no zero-point terms. Learned potentials proposed the structures, r²SCAN+rVV10 converged them, and any other method is a single point on those. RPBE has no dispersion term, so can put a state that dispersion binds, as it does a large adsorbed molecule, far too high. This sort missed our check against the temperatures at which chlorosilanes and TiCl₄ begin to etch fluoride powders, which tests only an order. Over 17 cases, the energy of an atom's whole removal from one flat face in r²SCAN+rVV10 put 28 of 38 like pairs (74%) in the measured order, where the mark was 75% and chance gives 50%. Those cases rest on seven slabs, and no other ligand or sort of surface was tested. With two or more ligands on the atom, one search alone can miss a far lower form. "], "members": [{"member": "1", "note": "[Ca with 1 H] → [vacancy] + CaHF.", "r²SCAN+rVV10": 6.3, "HSE06-D3(BJ)": 6.23, "rev-vdW-DF2": 5.7, "RPBE": 4.6, "ωB97M-V": 6.35}, {"member": "2", "note": "[Ca with 2 H] → [vacancy] + CaH₂. With 2 H, a form with a ligand on a neighbouring atom may lie lower.", "r²SCAN+rVV10": 6.15, "HSE06-D3(BJ)": 6.11, "rev-vdW-DF2": 5.63, "RPBE": 4.6, "ωB97M-V": 6.15}], "agreement": {"margin": 0.03, "all methods but RPBE": {"on_each_member's_sign": {"agree": 2, "disagree": 0}, "on_each_pair's_order": {"agree": 1, "disagree": 0}}, "all methods": {"on_each_member's_sign": {"agree": 2, "disagree": 0}, "on_each_pair's_order": {"agree": 0, "disagree": 0, "too_close_to_tell": 1}}, "HSE06-D3(BJ) against r²SCAN+rVV10": {"on_each_member's_sign": {"agree": 2, "disagree": 0}, "on_each_pair's_order": {"agree": 1, "disagree": 0}, "mean_difference": -0.055, "mean_absolute_difference_as_percent_of_the_mean_size": 0.9, "mean_absolute_difference_in_changes_between_members_as_percent_of_their_mean_size": 20.0}, "rev-vdW-DF2 against r²SCAN+rVV10": {"on_each_member's_sign": {"agree": 2, "disagree": 0}, "on_each_pair's_order": {"agree": 1, "disagree": 0}, "mean_difference": -0.56, "mean_absolute_difference_as_percent_of_the_mean_size": 9.0, "mean_absolute_difference_in_changes_between_members_as_percent_of_their_mean_size": 53.3}, "ωB97M-V against r²SCAN+rVV10": {"on_each_member's_sign": {"agree": 2, "disagree": 0}, "on_each_pair's_order": {"agree": 1, "disagree": 0}, "mean_difference": 0.025, "mean_absolute_difference_as_percent_of_the_mean_size": 0.4, "mean_absolute_difference_in_changes_between_members_as_percent_of_their_mean_size": 33.3}, "RPBE against r²SCAN+rVV10": {"on_each_member's_sign": {"agree": 2, "disagree": 0}, "on_each_pair's_order": {"agree": 0, "disagree": 0, "too_close_to_tell": 1}, "mean_difference": -1.63, "mean_absolute_difference_as_percent_of_the_mean_size": 26.1, "mean_absolute_difference_in_changes_between_members_as_percent_of_their_mean_size": 100.0}}}, {"quantity": "the energy of the whole removal from this site, in eV", "methods_and_checks": ["A model of a step in thermal atomic layer etching. Materials and reagents are varied systematically, so this pair needn't be a known or workable etch. Each value is the energy of its equation's right side less the left, so a large positive one is a very unfavourable step. What isn't in square brackets is a gas. Each gas is the one written molecule, though some would condense or form dimers, as those of Al and Ga do strongly. Plane-wave PAW DFT, with no zero-point terms. Learned potentials proposed the structures, r²SCAN+rVV10 converged them, and any other method is a single point on those. RPBE has no dispersion term, so can put a state that dispersion binds, as it does a large adsorbed molecule, far too high. This sort missed our check against the temperatures at which chlorosilanes and TiCl₄ begin to etch fluoride powders, which tests only an order. Over 17 cases, the energy of an atom's whole removal from one flat face in r²SCAN+rVV10 put 28 of 38 like pairs (74%) in the measured order, where the mark was 75% and chance gives 50%. Those cases rest on seven slabs, and no other ligand or sort of surface was tested. With two or more ligands on the atom, one search alone can miss a far lower form. "], "members": [{"member": "1", "note": "[surface] + H₂ → [vacancy] + CaHF + HF.", "r²SCAN+rVV10": 8.83, "HSE06-D3(BJ)": 8.55, "rev-vdW-DF2": 8.15, "RPBE": 6.9, "ωB97M-V": 8.76}, {"member": "2", "note": "[surface] + 2 H₂ → [vacancy] + CaH₂ + 2 HF.", "r²SCAN+rVV10": 11.24, "HSE06-D3(BJ)": 10.77, "rev-vdW-DF2": 10.55, "RPBE": 9.21, "ωB97M-V": 10.99}], "agreement": {"margin": 0.03, "all methods but RPBE": {"on_each_member's_sign": {"agree": 2, "disagree": 0}, "on_each_pair's_order": {"agree": 1, "disagree": 0}}, "all methods": {"on_each_member's_sign": {"agree": 2, "disagree": 0}, "on_each_pair's_order": {"agree": 1, "disagree": 0}}, "HSE06-D3(BJ) against r²SCAN+rVV10": {"on_each_member's_sign": {"agree": 2, "disagree": 0}, "on_each_pair's_order": {"agree": 1, "disagree": 0}, "mean_difference": -0.375, "mean_absolute_difference_as_percent_of_the_mean_size": 3.7, "mean_absolute_difference_in_changes_between_members_as_percent_of_their_mean_size": 7.9}, "rev-vdW-DF2 against r²SCAN+rVV10": {"on_each_member's_sign": {"agree": 2, "disagree": 0}, "on_each_pair's_order": {"agree": 1, "disagree": 0}, "mean_difference": -0.685, "mean_absolute_difference_as_percent_of_the_mean_size": 6.8, "mean_absolute_difference_in_changes_between_members_as_percent_of_their_mean_size": 0.4}, "ωB97M-V against r²SCAN+rVV10": {"on_each_member's_sign": {"agree": 2, "disagree": 0}, "on_each_pair's_order": {"agree": 1, "disagree": 0}, "mean_difference": -0.16, "mean_absolute_difference_as_percent_of_the_mean_size": 1.6, "mean_absolute_difference_in_changes_between_members_as_percent_of_their_mean_size": 7.5}, "RPBE against r²SCAN+rVV10": {"on_each_member's_sign": {"agree": 2, "disagree": 0}, "on_each_pair's_order": {"agree": 1, "disagree": 0}, "mean_difference": -1.98, "mean_absolute_difference_as_percent_of_the_mean_size": 19.7, "mean_absolute_difference_in_changes_between_members_as_percent_of_their_mean_size": 4.1}}}, {"quantity": "the energy of the whole removal from the bulk crystal, in eV", "methods_and_checks": ["A model of a step in thermal atomic layer etching. Materials and reagents are varied systematically, so this pair needn't be a known or workable etch. Each value is the energy of its equation's right side less the left, so a large positive one is a very unfavourable step. What isn't in square brackets is a gas. Each gas is the one written molecule, though some would condense or form dimers, as those of Al and Ga do strongly. Plane-wave PAW DFT, with no zero-point terms. Learned potentials proposed the structures, r²SCAN+rVV10 converged them, and any other method is a single point on those. RPBE has no dispersion term, so can put a state that dispersion binds, as it does a large adsorbed molecule, far too high. This sort missed our check against the temperatures at which chlorosilanes and TiCl₄ begin to etch fluoride powders, which tests only an order. Over 17 cases, the energy of an atom's whole removal from one flat face in r²SCAN+rVV10 put 28 of 38 like pairs (74%) in the measured order, where the mark was 75% and chance gives 50%. Those cases rest on seven slabs, and no other ligand or sort of surface was tested. With two or more ligands on the atom, one search alone can miss a far lower form. "], "members": [{"member": "1", "note": "[Ca's share of the crystal] + H₂ → CaHF + HF.", "r²SCAN+rVV10": 6.9, "HSE06-D3(BJ)": 6.67, "rev-vdW-DF2": 6.36, "RPBE": 5.35, "ωB97M-V": 6.7}, {"member": "2", "note": "[Ca's share of the crystal] + 2 H₂ → CaH₂ + 2 HF.", "r²SCAN+rVV10": 9.3, "HSE06-D3(BJ)": 8.88, "rev-vdW-DF2": 8.76, "RPBE": 7.65, "ωB97M-V": 8.93}], "agreement": {"margin": 0.03, "all methods but RPBE": {"on_each_member's_sign": {"agree": 2, "disagree": 0}, "on_each_pair's_order": {"agree": 1, "disagree": 0}}, "all methods": {"on_each_member's_sign": {"agree": 2, "disagree": 0}, "on_each_pair's_order": {"agree": 1, "disagree": 0}}, "HSE06-D3(BJ) against r²SCAN+rVV10": {"on_each_member's_sign": {"agree": 2, "disagree": 0}, "on_each_pair's_order": {"agree": 1, "disagree": 0}, "mean_difference": -0.325, "mean_absolute_difference_as_percent_of_the_mean_size": 4.0, "mean_absolute_difference_in_changes_between_members_as_percent_of_their_mean_size": 7.9}, "rev-vdW-DF2 against r²SCAN+rVV10": {"on_each_member's_sign": {"agree": 2, "disagree": 0}, "on_each_pair's_order": {"agree": 1, "disagree": 0}, "mean_difference": -0.54, "mean_absolute_difference_as_percent_of_the_mean_size": 6.7, "mean_absolute_difference_in_changes_between_members_as_percent_of_their_mean_size": 0.0}, "ωB97M-V against r²SCAN+rVV10": {"on_each_member's_sign": {"agree": 2, "disagree": 0}, "on_each_pair's_order": {"agree": 1, "disagree": 0}, "mean_difference": -0.285, "mean_absolute_difference_as_percent_of_the_mean_size": 3.5, "mean_absolute_difference_in_changes_between_members_as_percent_of_their_mean_size": 7.1}, "RPBE against r²SCAN+rVV10": {"on_each_member's_sign": {"agree": 2, "disagree": 0}, "on_each_pair's_order": {"agree": 1, "disagree": 0}, "mean_difference": -1.6, "mean_absolute_difference_as_percent_of_the_mean_size": 19.8, "mean_absolute_difference_in_changes_between_members_as_percent_of_their_mean_size": 4.2}}}, {"quantity": "the energy to take up the last ligand from another reagent, in eV", "methods_and_checks": ["A model of a step in thermal atomic layer etching. Materials and reagents are varied systematically, so this pair needn't be a known or workable etch. Each value is the energy of its equation's right side less the left, so a large positive one is a very unfavourable step. What isn't in square brackets is a gas. Each gas is the one written molecule, though some would condense or form dimers, as those of Al and Ga do strongly. Plane-wave PAW DFT, with no zero-point terms. Learned potentials proposed the structures, r²SCAN+rVV10 converged them, and any other method is a single point on those. RPBE has no dispersion term, so can put a state that dispersion binds, as it does a large adsorbed molecule, far too high. This sort missed our check against the temperatures at which chlorosilanes and TiCl₄ begin to etch fluoride powders, which tests only an order. Over 17 cases, the energy of an atom's whole removal from one flat face in r²SCAN+rVV10 put 28 of 38 like pairs (74%) in the measured order, where the mark was 75% and chance gives 50%. Those cases rest on seven slabs, and no other ligand or sort of surface was tested. With two or more ligands on the atom, one search alone can miss a far lower form. "], "members": [{"member": "1", "note": "[surface] + SiH₄ → [Ca with 1 H] + SiH₃F.", "r²SCAN+rVV10": 1.38, "HSE06-D3(BJ)": 1.32, "rev-vdW-DF2": 1.36, "RPBE": 1.33, "ωB97M-V": 1.31}, {"member": "2", "note": "[Ca with 1 H] + SiH₄ → [Ca with 2 H] + SiH₃F. With 2 H, a form with a ligand on a neighbouring atom may lie lower.", "r²SCAN+rVV10": 1.39, "HSE06-D3(BJ)": 1.33, "rev-vdW-DF2": 1.36, "RPBE": 1.33, "ωB97M-V": 1.32}], "agreement": {"margin": 0.03, "all methods but RPBE": {"on_each_member's_sign": {"agree": 2, "disagree": 0}, "on_each_pair's_order": {"agree": 0, "disagree": 0, "too_close_to_tell": 1}}, "all methods": {"on_each_member's_sign": {"agree": 2, "disagree": 0}, "on_each_pair's_order": {"agree": 0, "disagree": 0, "too_close_to_tell": 1}}, "HSE06-D3(BJ) against r²SCAN+rVV10": {"on_each_member's_sign": {"agree": 2, "disagree": 0}, "on_each_pair's_order": {"agree": 0, "disagree": 0, "too_close_to_tell": 1}, "mean_difference": -0.06, "mean_absolute_difference_as_percent_of_the_mean_size": 4.3, "mean_absolute_difference_in_changes_between_members_as_percent_of_their_mean_size": null}, "rev-vdW-DF2 against r²SCAN+rVV10": {"on_each_member's_sign": {"agree": 2, "disagree": 0}, "on_each_pair's_order": {"agree": 0, "disagree": 0, "too_close_to_tell": 1}, "mean_difference": -0.025, "mean_absolute_difference_as_percent_of_the_mean_size": 1.8, "mean_absolute_difference_in_changes_between_members_as_percent_of_their_mean_size": null}, "ωB97M-V against r²SCAN+rVV10": {"on_each_member's_sign": {"agree": 2, "disagree": 0}, "on_each_pair's_order": {"agree": 0, "disagree": 0, "too_close_to_tell": 1}, "mean_difference": -0.07, "mean_absolute_difference_as_percent_of_the_mean_size": 5.1, "mean_absolute_difference_in_changes_between_members_as_percent_of_their_mean_size": null}, "RPBE against r²SCAN+rVV10": {"on_each_member's_sign": {"agree": 2, "disagree": 0}, "on_each_pair's_order": {"agree": 0, "disagree": 0, "too_close_to_tell": 1}, "mean_difference": -0.055, "mean_absolute_difference_as_percent_of_the_mean_size": 4.0, "mean_absolute_difference_in_changes_between_members_as_percent_of_their_mean_size": null}}}, {"quantity": "the energy of the whole removal from this site by that reagent, in eV", "methods_and_checks": ["A model of a step in thermal atomic layer etching. Materials and reagents are varied systematically, so this pair needn't be a known or workable etch. Each value is the energy of its equation's right side less the left, so a large positive one is a very unfavourable step. What isn't in square brackets is a gas. Each gas is the one written molecule, though some would condense or form dimers, as those of Al and Ga do strongly. Plane-wave PAW DFT, with no zero-point terms. Learned potentials proposed the structures, r²SCAN+rVV10 converged them, and any other method is a single point on those. RPBE has no dispersion term, so can put a state that dispersion binds, as it does a large adsorbed molecule, far too high. This sort missed our check against the temperatures at which chlorosilanes and TiCl₄ begin to etch fluoride powders, which tests only an order. Over 17 cases, the energy of an atom's whole removal from one flat face in r²SCAN+rVV10 put 28 of 38 like pairs (74%) in the measured order, where the mark was 75% and chance gives 50%. Those cases rest on seven slabs, and no other ligand or sort of surface was tested. With two or more ligands on the atom, one search alone can miss a far lower form. "], "members": [{"member": "1", "note": "[surface] + SiH₄ → [vacancy] + CaHF + SiH₃F.", "r²SCAN+rVV10": 7.68, "HSE06-D3(BJ)": 7.55, "rev-vdW-DF2": 7.05, "RPBE": 5.93, "ωB97M-V": 7.66}, {"member": "2", "note": "[surface] + 2 SiH₄ → [vacancy] + CaH₂ + 2 SiH₃F.", "r²SCAN+rVV10": 8.92, "HSE06-D3(BJ)": 8.77, "rev-vdW-DF2": 8.35, "RPBE": 7.26, "ωB97M-V": 8.78}], "agreement": {"margin": 0.03, "all methods but RPBE": {"on_each_member's_sign": {"agree": 2, "disagree": 0}, "on_each_pair's_order": {"agree": 1, "disagree": 0}}, "all methods": {"on_each_member's_sign": {"agree": 2, "disagree": 0}, "on_each_pair's_order": {"agree": 1, "disagree": 0}}, "HSE06-D3(BJ) against r²SCAN+rVV10": {"on_each_member's_sign": {"agree": 2, "disagree": 0}, "on_each_pair's_order": {"agree": 1, "disagree": 0}, "mean_difference": -0.14, "mean_absolute_difference_as_percent_of_the_mean_size": 1.7, "mean_absolute_difference_in_changes_between_members_as_percent_of_their_mean_size": 1.6}, "rev-vdW-DF2 against r²SCAN+rVV10": {"on_each_member's_sign": {"agree": 2, "disagree": 0}, "on_each_pair's_order": {"agree": 1, "disagree": 0}, "mean_difference": -0.6, "mean_absolute_difference_as_percent_of_the_mean_size": 7.2, "mean_absolute_difference_in_changes_between_members_as_percent_of_their_mean_size": 4.8}, "ωB97M-V against r²SCAN+rVV10": {"on_each_member's_sign": {"agree": 2, "disagree": 0}, "on_each_pair's_order": {"agree": 1, "disagree": 0}, "mean_difference": -0.08, "mean_absolute_difference_as_percent_of_the_mean_size": 1.0, "mean_absolute_difference_in_changes_between_members_as_percent_of_their_mean_size": 9.7}, "RPBE against r²SCAN+rVV10": {"on_each_member's_sign": {"agree": 2, "disagree": 0}, "on_each_pair's_order": {"agree": 1, "disagree": 0}, "mean_difference": -1.71, "mean_absolute_difference_as_percent_of_the_mean_size": 20.5, "mean_absolute_difference_in_changes_between_members_as_percent_of_their_mean_size": 7.3}}}]}